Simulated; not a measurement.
{"formula": "TiPtGe", "space_group": "F-43m", "property": "point defect", "of": {"defect": "N on Ge's site"}, "method": {"name": "r²SCAN supercell at one k-point, searched from several starting structures in PBEsol, corrected for its size, and set against HSE06's band edges", "program": "VASP 6.6.1, with our DFT code for the band edges and the permittivity, and pydefect 0.10.1 for the correction", "known_error": "Twenty donors' levels were 0.15 eV from measured ones on average, but the seven deeper than 0.1 eV were 0.4 off and the worst 1.4; formation energies were 0.5 eV off for Schottky and Frenkel pairs, nearly all in halides, and a like calculation of neutral oxygen vacancies was 0.8 eV off."}, "notes": ["This method has missed carriers that trap themselves on low-spin Co in its oxides, so it may miss one on Pt here, and a level near a band edge may in truth be deeper.", "N₂ is taken as no richer than at 1000 K and 1 bar, and all else is at 0 K.", "The remaining notes are on the crystal's structure and ground state.", "In an intermetallic compound, boride, carbide or silicide of a transition metal, the gap in r²SCAN can be too wide as well as too narrow.", "With spin–orbit coupling a gap in r²SCAN is usually too narrow, so it needn't be nearer the real one than the gap without."], "caution": "Some of these results are doubtful; see the notes after them.", "values": {"host_band_gap_eV": 1.63, "stable_charges": [1, 0, -1, -2, -3], "transition_levels": [{"charges": "+1/0", "above_valence_band_eV": 0.32, "below_conduction_band_eV": 1.31}, {"charges": "0/-1", "above_valence_band_eV": 0.63, "below_conduction_band_eV": 1.0}, {"charges": "-1/-2", "above_valence_band_eV": 0.75, "below_conduction_band_eV": 0.88}, {"charges": "-2/-3", "above_valence_band_eV": 0.95, "below_conduction_band_eV": 0.68}], "formation_energy_with_fermi_level_at_valence_band_top_eV": {"+1": 5.48, "0": 5.8, "-1": 6.42, "-2": 7.17, "-3": 8.13}, "formation_energy_with_fermi_level_in_mid_gap_eV": 5.55, "growth_for_these_energies": {"favours_the_defect": "most", "chemical_potentials_from_elements_at_0_K_eV": {"N": -1.91, "Ge": -0.38}, "in_equilibrium_with": ["solid PtGe from the Materials Project", "solid TiN from the Materials Project", "solid TiPt₃ from the Materials Project"]}, "unpaired_electrons": {"+1": 0, "0": 1, "-1": 0, "-2": 1, "-3": 0}, "capture_of_a_carrier": {"charge_before": -1, "captures": "electron", "zero_phonon_line_eV": 0.88, "relaxation_energy_eV": 0.11, "mean_phonon_energy_meV": null, "huang_rhys_factor": null, "classical_barrier_to_nonradiative_capture_eV": null, "emission_peak_if_radiative_eV": 0.77, "emission_width_at_300_K_eV": 0.17}}, "structure": {"cell": {"a": 5.948}, "sites": [["Ti", "4a", 0, 0, 0], ["Pt", "4c", 0.25, 0.25, 0.25], ["Ge", "4b", 0.5, 0.5, 0.5]], "relaxed_in": "r²SCAN", "starting_structure": "a calculated one from the Materials Project"}, "ground_state": {"method": "r²SCAN", "program": "our DFT code", "energy_above_hull_meV_per_atom": 0, "magnetic_order": "none"}, "notes_on_the_results": {"notes": ["Charges from +1 to −3 were calculated, in a supercell of 48 atoms whose images lie 10.3 Å apart. There, at one mean-value k-point, away from Γ, VASP relaxed 20 defect structures with PBEsol, and then, with r²SCAN, the best at each charge that the defect held. A relaxation stops, often at its first step in the second functional, once it is predicted to gain under 4 meV more in the first or 8 meV in the second, and that gain is counted. One that runs out of steps may have up to 50 meV left. The size correction (after Kumagai and Oba) uses a static permittivity of 22.", "Aligned by the mean electrostatic potential, HSE06's valence-band top lies 0.20 eV below r²SCAN's, and its conduction-band bottom 0.33 eV above r²SCAN's, whose gap is 1.09 eV with the supercell's settings. These values leave out spin–orbit coupling, which narrows the ground state's gap by 0.13 eV. Unless it is said below, a deep level stays put while those edges move, so its depth changes by that edge's shift.", "At a charge of +1, it has 4 Pt at 2.51 to 2.55 Å and 6 Ti at 2.94 to 2.98 Å, where Ge had 4 Pt at 2.58 Å and 6 Ti at 2.97 Å. At a charge of 0, with one unpaired electron and 77% of the atoms' spin on four Ti and one N, it has 3 Ti at 1.97 to 3.00 Å and 1 Pt at 2.13 Å, where Ge had 4 Pt at 2.58 Å and 6 Ti at 2.97 Å (of which 3 Ti are now 3.67 to 4.16 Å away and 3 Pt are now 2.84 to 3.98 Å away), and lies 1.5 Å off the site. At a charge of −1, it has 3 Ti at 1.95 to 2.96 Å and 1 Pt at 2.16 Å, where Ge had 4 Pt at 2.58 Å and 6 Ti at 2.97 Å (of which 3 Ti are now 3.70 to 4.20 Å away and 3 Pt are now 2.80 to 4.01 Å away), and lies 1.5 Å off the site. At a charge of −2, with one unpaired electron, it has 3 Ti at 1.94 to 2.90 Å and 1 Pt at 2.13 Å, where Ge had 4 Pt at 2.58 Å and 6 Ti at 2.97 Å (of which 3 Ti are now 3.74 to 4.20 Å away and 3 Pt are now 2.94 to 4.06 Å away), and lies 1.6 Å off the site. At a charge of −3, it has 3 Ti at 1.93 to 2.77 Å and 1 Pt at 2.14 Å, where Ge had 4 Pt at 2.58 Å and 6 Ti at 2.97 Å (of which 3 Ti are now 3.75 to 4.21 Å away and 3 Pt are now 2.97 to 4.08 Å away), and lies 1.6 Å off the site.", "At a charge of −1 the defect can capture an electron from the conduction-band bottom, which frees 0.88 eV. The atoms then move, by 1.9 amu^½ Å in mass-weighted distance, and give 0.11 eV to phonons, so the emission peaks at 0.77 eV. Of that relaxation, 0.03 eV is the correction for the cell's size, mostly for the ions' polarisation beyond it. The motion and its forces are only those within the cell. They relax too little within the cell for the phonons' energy to be told from noise, but by a classical estimate the band is 0.17 eV wide at half its height at 300 K. As it came, that energy is 26 meV, for a Huang–Rhys factor of 4.1, which is only for information. The two states' parabolas cross 1.4 eV up, which is the classical barrier to capture without light. Any error in HSE06's gap passes into these energies. With so little relaxation the barrier can't be told from noise either. In our tests in GaN, this method's emission peaks were 0.15 to 0.9 eV too low.", "The charges −1 and −2 are stable by 0.10 eV at most, which is within this method's error, so they may not all be stable. Only the nearest neighbours are listed, so longer bonds may be left out."]}, "run_times": {"this_property": ["Our DFT code, r²SCAN single point (3 atoms, 6×6×6 k-mesh): 4 s on 4 vCPUs (AMD EPYC).", "Our DFT code, HSE06 single point with band energies (3 atoms, 7×7×7 k-mesh, bands at 3 k-points): 24 s on 16 vCPUs (AMD EPYC).", "Our DFT code, r²SCAN single point with band energies (3 atoms, 7×7×7 k-mesh, bands at 4 k-points): 6 s on 4 vCPUs (AMD EPYC).", "Our DFT code, r²SCAN DFPT Γ-point phonons, permittivity and Born charges with their ground state (3 atoms, 7×7×7 k-mesh, further k-points of its own for the field's response): 13 s on 4 vCPUs (AMD EPYC).", "pydefect, finite-size charge corrections, 23 runs: 2 to 3 s each on 4 vCPUs, summing to 50 s.", "Its runs, timed or not, include those on the perfect crystal, and any on an element, but not those behind its hull of competing phases."]}}